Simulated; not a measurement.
{"film": "amorphous In–Zn oxide (In:Zn = 1:5)", "defect": "one H in an oxygen vacancy", "method": "Plane-wave PAW DFT in VASP 6.6.1, with the potentials In_d, Ga_d_GW, Zn, O and H, at 450 eV, in a periodic amorphous cell of about 72 metal atoms, made self-consistent at the one k-point (¼, ¼, ¼). Each run begins with a rough one in PBEsol, which in a charged cell gives a BRMIX warning, as it starts from neutral atoms. Every run is a single point at a structure that r²SCAN relaxed in our DFT code, in a cell that a learned potential had quenched. A defect's structure is a minimum from a search about one site. It needn't be the lowest there, nor its charge the stable one. The cell has one defect for about 100 O, and a uniform background cancels any charge. Its O are matched to the perfect film's by the least movement, which also names any vacant site, and a distance from the defect is from the nearest of that site and its H. r²SCAN and LAK are meta-GGAs, and HSE06 is a screened hybrid. A quadrupole coupling, as NMR sees it, is C_Q = eQV_zz/h, where V_zz is the largest principal value in size of the electric field gradient at the nucleus, with the atoms at rest and no spin. η is that tensor's asymmetry, from 0 to 1, and near 1 the sign of C_Q means little. Q is 2.85783 for ²H, −25.58 for ¹⁷O, 772 for ¹¹⁵In, 107 for ⁷¹Ga and 122 for ⁶⁷Zn, in mb (Pyykkö, Mol. Phys. 116, 1328, 2018), the last good to 8%. The cores are frozen, so their polarisation is left out. The atoms described are any H, any hydroxyl's O, the nearest metal to any H on metal and, where electrons are trapped, the nearby metal or pair of metals whose spheres gain most s electrons in r²SCAN. Beside an H, those must also match the metals that hold the electrons in our DFT code. If that leaves no O or no metal, the most changed one is added, which is that within 4 Å whose 1s level the defect moves most, up or down. In, Ga and Zn count as bonded to O within 2.65, 2.35 and 2.5 Å, and to H within 2.45, 2.2 and 2.25, and H to O within 1.3.", "film's_making": "The film is modelled by 6 cubic, periodic and stoichiometric cells of 150 atoms, with no surface and no hydrogen of their own. A learned potential cooled each from a melt, at 30 K/ps from 1,900 to 700 K, at no pressure. Most compositions were cooled more slowly, but those like this one then tend to crystallise. 2 more of this film's cells were dropped for beginning to crystallise. r²SCAN relaxed the cells to zero pressure, though a cube keeps a shear stress of about 1 GPa, and aged them: it put a vacancy (neutral, and +2) or a proton at each O, or a hydride beside each metal atom, relaxed, undid that and relaxed again, and kept any form that was over 0.04 eV lower with no O–O or metal–metal bond. A wider search can still find lower ones. A sputtered or ALD film isn't made so, and its structure may differ.", "known_errors": "Against PySCF's r²SCAN with all electrons in 11 small molecules, the gradients at In, Ga and Zn were on average 10 to 12% too small with the usual potentials, and 2 to 4% with semicore ones, which free the next s and p shells. With either they were about 4% too small at O, and 3% too large at H. In four cells of amorphous InGaZnO₄, semicore potentials raised In's by 10%, Ga's by 9% and Zn's by 4%. No value here is corrected for that. In five defects' cells with the usual potentials, a cutoff of 600 eV or four k-points moved an element's in r²SCAN by under 1% on average. No larger cell was tried, and no second code has repeated a film.", "lab_check": "Against seven measured couplings of Zn, Ga and O in crystalline oxides and hydroxides, r²SCAN's median miss was 20%, which misses our bar of 15%, LAK's 20% and HSE06's 18%. r²SCAN's were 20 to 26% too small at three Ga, 43% at the one Zn, and up to 17% too large at three O. With semicore potentials, which we tried afterwards, its median miss was 18%. We found none at In or H, or in a film.", "series": "Quadrupole couplings: single H atoms in oxygen vacancies in amorphous In–Zn oxide (In:Zn = 1:5)", "cell": {"name": "cell 6, site 99", "atoms_with_no_defect": "In12 Zn60 O78", "side_Å": 12.22, "film's_density_g/cm³": 5.92}, "charge": "−1", "hydrogen_is": "H on metal", "metals_about_the_vacant_site_in_the_perfect_film": "InZn3", "atoms_within_4_Å_of_the_defect_or_described_below,_by_their_numbers_in_this_cell,_xyz_in_Å": "the vacant site: 0.75 0.39 0.29; H 149: 0.00 0.00 0.00; Zn 55: 1.87 -0.83 0.69; Zn 16: -1.02 -1.11 -0.85; In 10: -1.16 1.31 0.50; Zn 22: 2.17 1.67 0.63; O 129: 1.45 -1.32 -1.56; O 106: 0.28 2.87 0.47; O 104: -1.69 -1.93 0.76; O 108: -2.35 0.50 -1.16; O 98: -0.95 0.75 2.61; Zn 36: 2.92 0.09 -1.58; O 77: 1.00 -1.80 2.31; Zn 33: 0.61 1.76 3.22; O 114: -1.07 -1.43 -2.72; O 145: 2.42 2.11 2.52; Zn 26: 0.84 3.25 -1.35; O 130: 2.10 1.94 -2.35; In 7: -1.02 -1.51 2.95; Zn 27: 0.76 -0.98 -3.43; O 137: -0.63 2.66 -2.51; O 148: 3.40 -2.14 1.03; In 2: -1.82 0.82 -3.18; Zn 58: 1.29 -3.25 -1.42; O 134: 3.46 2.97 -0.24; O 142: -2.55 2.75 0.93", "about_this_form": ["A wider search in r²SCAN has since found a lower form at this site and charge.", "In r²SCAN this form's highest filled level lies over the conduction edge or within 0.3 eV of it, so in a larger cell the band may take its electrons.", "Its H is bonded as at charge +1, and metals nearby trap the two further electrons. Except in Ga-rich films with no In, such forms nearly always lie over their site's form at +1 in HSE06, even with the Fermi level at the conduction edge."], "nuclei": [{"nucleus": "²H of atom 149", "is": "an H on metal", "neighbours_(and_how_many_O_each_metal_has)": "Zn at 1.73 Å (3 O), In at 1.82 Å (4 O), Zn at 2.16 Å (3 O); nearest O at 2.50 and 2.67 Å", "C_Q_MHz": {"r²SCAN": -0.042, "LAK": -0.043, "HSE06": -0.043}, "η": {"r²SCAN": 0.82, "LAK": 0.82, "HSE06": 0.82}}, {"nucleus": "¹⁷O of atom 129", "is": "the most changed O within 4 Å", "neighbours_(and_how_many_O_each_metal_has)": "Zn at 1.95 Å (4 O), Zn at 2.02 Å (4 O), Zn at 2.03 Å (4 O), Zn at 2.34 Å (3 O)", "from_the_defect_Å": 2.5, "in_the_perfect_film": "Zn at 1.87 Å (3 O), Zn at 1.97 Å (4 O), Zn at 2.04 Å (4 O), Zn at 2.19 Å (5 O)", "moved_from_there_Å": 0.17, "in_the_perfect_film_in_r²SCAN": {"C_Q_MHz": 3.12, "η": 0.49}, "C_Q_MHz": {"r²SCAN": 4.82, "LAK": 4.62, "HSE06": 4.86}, "η": {"r²SCAN": 0.36, "LAK": 0.4, "HSE06": 0.39}}, {"nucleus": "⁶⁷Zn of atom 16", "is": "the nearest metal to an H on metal", "neighbours": "O at 1.90, 1.92 and 2.12 Å; H at 1.73 Å; nearest metal In at 2.77 Å", "from_the_defect_Å": 1.73, "in_the_perfect_film": "O at 1.96, 1.99, 2.12, 2.19 and 2.23 Å; nearest metal Zn at 2.85 Å", "moved_from_there_Å": 0.42, "in_the_perfect_film_in_r²SCAN": {"C_Q_MHz": -19.8, "η": 0.94}, "C_Q_MHz": {"r²SCAN": -26.4, "LAK": -26.7, "HSE06": -27.7}, "η": {"r²SCAN": 0.6, "LAK": 0.64, "HSE06": 0.62}}, {"nucleus": "⁶⁷Zn of atom 22", "is": "a metal with a share of the trapped electrons", "neighbours": "O at 1.96, 2.03 and 2.24 Å; nearest metal Zn at 2.52 Å", "from_the_defect_Å": 1.94, "in_the_perfect_film": "O at 1.98, 1.99, 2.04 and 2.04 Å; nearest metal Zn at 2.87 Å", "moved_from_there_Å": 0.55, "s_electrons_gained_in_r²SCAN": 0.12, "in_the_perfect_film_in_r²SCAN": {"C_Q_MHz": 15.2, "η": 0.82}, "C_Q_MHz": {"r²SCAN": 18.2, "LAK": 19.2, "HSE06": 19.5}, "η": {"r²SCAN": 0.55, "LAK": 0.63, "HSE06": 0.66}}, {"nucleus": "⁶⁷Zn of atom 55", "is": "a metal with a share of the trapped electrons", "neighbours": "O at 2.05, 2.08 and 2.34 Å; H at 2.16 Å; nearest metal Zn at 2.52 Å", "from_the_defect_Å": 1.7, "in_the_perfect_film": "O at 1.89, 1.96 and 1.97 Å; nearest metal Zn at 2.74 Å", "moved_from_there_Å": 0.52, "s_electrons_gained_in_r²SCAN": 0.05, "in_the_perfect_film_in_r²SCAN": {"C_Q_MHz": 44.6, "η": 0.52}, "C_Q_MHz": {"r²SCAN": -18.9, "LAK": -20.2, "HSE06": -20.8}, "η": {"r²SCAN": 0.94, "LAK": 0.88, "HSE06": 0.83}}], "other_atoms_within_4_Å": {"columns": "the atom (and its neighbours), its distance from the defect in Å, C_Q in MHz in the perfect film in r²SCAN, the same here in r²SCAN, LAK and HSE06, and η here in r²SCAN", "rows": ["In 10 (4 O and 1 H, was 5 O) 1.82 129 -317 -320 -335 0.63", "O 106 (InZn3) 2.54 2.27 2.40 2.20 2.45 0.45", "O 104 (InZn3) 2.67 2.76 -3.06 -2.94 -3.20 0.26", "O 108 (In2Zn2) 2.67 4.50 3.33 3.13 3.49 0.76", "O 98 (In2Zn2) 2.88 1.70 -1.50 -1.41 -1.53 0.25", "Zn 36 (4 O, was 3 O) 2.88 50.7 14.1 14.5 14.8 0.64", "O 77 (InZn3) 2.99 2.08 2.72 2.49 2.87 0.18", "Zn 33 (4 O) 3.24 20.7 19.2 19.6 -19.9 0.99", "O 114 (In2Zn2) 3.26 -2.45 2.87 2.79 2.98 0.42", "O 145 (InZn3) 3.28 -1.77 -2.26 -2.09 -2.33 0.57", "Zn 26 (4 O) 3.31 -12.3 -13.8 -14.1 -14.4 0.13", "O 130 (Zn4, was Zn3) 3.35 -2.72 -2.71 -2.64 -2.76 0.69", "In 7 (6 O) 3.47 -165 210 209 222 0.69", "Zn 27 (4 O) 3.64 30.5 27.6 28.2 28.0 0.47", "O 137 (InZn3) 3.71 3.53 -2.44 -2.33 -2.57 0.99", "O 148 (InZn3) 3.74 2.77 2.09 2.05 2.14 0.89", "In 2 (6 O) 3.75 156 -180 -179 -189 0.64", "Zn 58 (4 O) 3.78 8.3 11.7 12.0 12.1 0.71", "O 134 (InZn3) 3.78 2.28 1.78 1.68 1.81 0.69", "O 142 (InZn3) 3.86 -2.64 -2.73 -2.51 -2.91 0.19"]}, "run_times": ["r²SCAN ground state, with core levels and field gradients, in VASP, 2 runs (150 atoms): 409 to 516 s each on 16 vCPUs (AMD EPYC).", "LAK ground state, with core levels and field gradients, in VASP (150 atoms): 327 s on 16 vCPUs (AMD EPYC).", "HSE06 ground state, with core levels and field gradients, in VASP (150 atoms): 3,018 s on 16 vCPUs (Intel Xeon)."]}